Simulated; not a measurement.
{"formula": "LaZr2Co9", "space_group": "R-3m", "property": "orbital make-up of the electronic states", "method": {"name": "r²SCAN, with Löwdin's projections of the states", "program": "our DFT code", "known_error": "In our tests on 61 crystals, our DFT code and VASP agreed within 0.05 eV on a centre and 1 point on a share nine times in ten, but another choice of orbitals often changes a share by 10 to 60% of itself, and typically moves a centre by 0.1 eV, or by 0.3 for an early metal's d and 0.7 for a metal's p."}, "notes": ["Our DFT code projects the states on free atoms' orbitals, made orthogonal by Löwdin's method, and our own script averages over energy, so counts and shares are approximate.", "A shell's centre is the mean energy of the middle 80% of its filled states, over all its element's atoms, and its marks are the means around their 10% and 90% points. Its count includes its share of the bonds, so a formally empty shell has one too.", "Energies are from the Fermi level, and states are counted down to −12 eV, or −17 for La 5d and Zr 4d. A shell may have gaps between its marks, so its centre is a mean and needn't be a level. Weight in a distant band can pull a mark far out, and the centre too.", "Densities of states are of both spins, and are converged to about 5%, except beside narrow peaks and in dips. Those at the Fermi level are averaged over about 0.1 eV, so beside a steep edge they take in its tail.", "The rest of the states lies in shells that aren't named, such as most elements' outer s, or in no orbital, as between the atoms. Most metals' empty p shells aren't projected on, so their neighbours' counts and shares take in part of that weight.", "The d shell of La is wide enough to take in part of the neighbours' states, so its weight in the filled states and at the Fermi level can be too high.", "The f shell of La is empty in the free atom, so its count is mixed in from other states, and its weight in the filled states and at the Fermi level depends much on the projection.", "The remaining notes are on the crystal's structure and ground state.", "r²SCAN puts the magnetic metals Cr, Fe and Co too low in energy beside many of their compounds, so one that has been made can seem unstable, most of all where that element is among its competing phases.", "r²SCAN can give a metal moments that are too large, or that the real one lacks, and can choose the wrong order."], "structure": {"cell": {"a": 4.996, "c": 23.624}, "sites": [["La", "3a", 0, 0, 0], ["Zr", "6c", 0, 0, 0.142], ["Co", "3b", 0, 0, 0.5], ["Co", "6c", 0, 0, 0.3284], ["Co", "18h", 0.1666, 0.8334, 0.2475]], "relaxed_in": "r²SCAN", "starting_structure": "a calculated one from the Alexandria database"}, "values": {"filled_shells": {"La 5d": {"electrons_per_atom": 2.7, "centre_eV": -2.91, "lower_mark_eV": -5.2, "upper_mark_eV": -0.7}, "La 4f": {"electrons_per_atom": 0.3, "centre_eV": -1.93, "lower_mark_eV": -3.9, "upper_mark_eV": -0.2}, "Zr 4d": {"electrons_per_atom": 3.2, "centre_eV": -2.61, "lower_mark_eV": -4.8, "upper_mark_eV": -0.5}, "Co 3d": {"electrons_per_atom": 7.8, "centre_eV": -2.6, "lower_mark_eV": -4.3, "upper_mark_eV": -0.9}}, "states_at_the_fermi_level_per_eV_per_atom": 0.94, "mean_states_per_eV_per_atom_in_ranges_from_the_fermi_level": {"−1.5 to 0 eV": 0.94, "−0.3 to 0 eV": 1.04, "0 to 0.3 eV": 1.09, "0 to 1.5 eV": 1.18}, "shares_at_the_fermi_level_percent": {"Co 3d": 71, "Zr 4d": 13, "La 5d": 4, "La 4f": 1, "the rest": 11}, "states_at_the_fermi_level_per_eV_per_atom_of_its_element": {"La 5d": 0.46, "La 4f": 0.095, "Zr 4d": 0.72, "Co 3d": 0.89}}, "ground_state": {"method": "r²SCAN", "program": "our DFT code", "energy_above_hull_meV_per_atom": 88, "magnetic_order": "ferromagnetic"}, "notes_on_the_results": {"notes": ["Within 1.5 eV of the Fermi level the density of states, per eV and atom and averaged over about 0.1 eV, is highest (1.50) at +0.65 eV. Within 1.5 eV of the Fermi level it is lowest (0.70) at −0.85 eV."]}, "run_times": {"this_property": ["Our DFT code, r²SCAN single point with density of states (12 atoms, 8×8×8 k-mesh, 16×16×16 k-mesh for the density of states, spin-polarised): 1.9 min on 16 vCPUs (AMD EPYC)."]}}